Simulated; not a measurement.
{"material": "amorphous Sn₆₅In₃₅ oxide", "family": "amorphous oxide semiconductors", "design": {"base": "In", "second": "Sn", "second_percent": 65, "third": null, "third_percent": 0, "fourth": null, "fourth_percent": 0}, "nominal_atomic_percent": {"In": 12.39, "O": 64.6, "Sn": 23.01}, "method": "The learned potential PET-MAD-S 1.6 cooled 6 melts of about 98 atoms (starting temperature 3500 to 3900 K) at 77 to 86 K/ps, with its pressure corrected to DFT's, to 45% of their starting temperature, and then to 300 K in a few ps. r²SCAN+rVV10 then relaxed each glass's atoms and volume at 0 K. Springs kept the hot anions from pairing. So fast a quench leaves more disorder than a real glass has, and the composition may really crystallise or unmix. VASP then calculated the cells in r²SCAN+rVV10 at one k-point, without spin. A cell counts as relaxed if no force is over 0.15 eV/Å. A learned potential proposes how the ions follow a strain or a field, and directions in which it slides are pinned. That can leave one cell's modulus a fifth too high. The moduli are Voigt's averages, an upper bound. Neighbours are counted within 1.32 times the cation's usual distance to its three nearest anions, and their means are over the cations. The mean bond length averages each kind of bond's median. The formation energy is from the elements' crystals and molecules, whose runs had their own cutoff and k-meshes, with no correction. The electrons' responses are plain r²SCAN's. ε∞ is from our DFT code, by perturbation theory on a 3×3×3 mesh, with the cells as VASP had relaxed them. The ions' part of κ is VASP's, with Born charges from a finite field at one k-point. The spectrum is VASP's, of independent electrons on a 3×3×3 mesh, with the empty bands raised by HSE06's shift. Tauc's line is fitted where α is 30,000 to 200,000 per cm, and no gap is given where it ends well below the cells' lowest transitions. The index is at 633 nm, from our DFT code's ε∞, with that spectrum's dispersion.", "check_against_measurements": {"summary": "Against measurements on dense films and bulk glasses of oxides and oxynitrides, this method's mean error, and its root-mean-square error in a change, were: density 1% low and 5% (45 cases); Young's modulus 18% low and 21% (29 cases); index 1% high and 3% (34 cases); dielectric constant κ 3% low and 37% (76 cases); Tauc gap 13% low and 23% (31 cases, and 1 with no value). Over amorphous materials of all sorts, they were 1% high and 2% for 50 bond lengths, and 1% high and 13% for 53 coordination numbers. No formation energy or thermal conductivity was compared. Those cases had ε∞ from VASP's finite field at one k-point, so the index and κ with our DFT code's ε∞ haven't been compared with measurements.", "properties": {"density": {"bar": "met", "least_change_taken_as_resolved": "12%"}, "Young's modulus": {"bar": "missed, with an error in a change of 21% (23% among films), against a bar of 11% and 64% for predicting no change", "least_change_taken_as_resolved": "26%"}, "refractive index": {"bar": "missed, with an error in a change of 4.1% among films, against a bar of 3.5% and 19% for predicting no change", "least_change_taken_as_resolved": "7%"}, "dielectric constant κ": {"bar": "missed, with an error in a change of 37% (45% among films), against a bar of 15% and 90% for predicting no change", "least_change_taken_as_resolved": "57%"}, "mean bond length": {"bar": "missed, with an error in a change of 2.7% among films, against a bar of 2% and 22% for predicting no change", "least_change_taken_as_resolved": "4%"}, "mean coordination number": {"bar": "missed, with an error in a change of 13% (15% among films), against a bar of 10% and 69% for predicting no change", "least_change_taken_as_resolved": "17%"}}}, "density_g_per_cm3": {"mean": 6.693, "standard_error": 0.052, "cells": 6}, "youngs_modulus_gpa": {"mean": 119.701, "standard_error": 4.836, "cells": 6}, "refractive_index": {"mean": 2.154, "standard_error": 0.008, "cells": 4}, "static_dielectric_constant": {"mean": 15.965, "standard_error": 0.517, "cells": 4}, "mean_coordination": {"mean": 5.841, "standard_error": 0.056, "cells": 6}, "mean_bond_length_angstrom": {"mean": 2.099, "standard_error": 0.005, "cells": 6}, "formation_energy_ev_per_atom": {"mean": -1.766, "standard_error": 0.01, "cells": 6}, "reuss_lower_bound_on_youngs_modulus_gpa": 107.683, "neighbours": {"In": {"O": {"number": 5.833, "median_distance_angstrom": 2.169}}, "O": {"In": {"number": 1.111, "median_distance_angstrom": 2.169}, "Sn": {"number": 2.087, "median_distance_angstrom": 2.061}}, "Sn": {"O": {"number": 5.844, "median_distance_angstrom": 2.061}}}, "notes_on_the_results": {"remarks": ["HSE06's highest filled and lowest empty levels at Γ, which may be a defect's, lie 2.18, 2.09, 1.85, 2.14 eV apart in the cells. It puts the six levels on each side of the gap 1.10 eV further apart, on average, than r²SCAN does.", "No Tauc gap is given, since the fitted line ends below the cells' lowest transitions.", "The cells' own indices are 2.170, 2.164, 2.147, 2.136, and those cells' mean density is 6.692 g/cm³."]}, "run_times": ["r²SCAN response to a field in our DFT code, 4 runs (96 to 99 atoms): 30 to 32 s each on one H100."]}